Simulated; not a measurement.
{"formula": "AcOCl", "space_group": "P4/nmm", "property": "band gap", "method": {"name": "HSE06, without phonons or spin–orbit coupling, but for the values that name the coupling", "program": "dft"}, "notes": ["HSE06's band edges were sought on its k-mesh, at points where the ground state's bands lie at or near their edges, and where its own levels pointed to a narrower gap. So a place that symmetry doesn't fix is usually taken from those bands, and is only rough.", "The change that spin–orbit coupling makes to the gap is from HSE06 made self-consistent with it.", "Coordinates of k are in the reciprocal axes of the conventional cell."], "values": {"band_gap_eV": 5.8, "gap_type": "indirect, but nearly direct", "valence_top_at": "near k = (0.26, 0.26, 0)", "conduction_bottom_at": "Γ", "least_direct_gap_eV": 5.82, "least_direct_gap_at": "Γ", "band_gap_with_spin_orbit_eV": 5.71, "gap_type_with_spin_orbit": "direct, or nearly so", "least_direct_gap_with_spin_orbit_eV": 5.71}, "structure": {"origin_choice": 2, "cell": {"a": 4.258, "c": 7.138}, "sites": [["Ac", "2c", 0.25, 0.25, 0.1775], ["O", "2a", 0.75, 0.25, 0], ["Cl", "2c", 0.25, 0.25, 0.632]], "relaxed_in": "r²SCAN", "starting_structure": "a measured one from the Crystallography Open Database"}, "ground_state": {"method": "r²SCAN", "program": "dft", "energy_above_hull_meV_per_atom": 0, "band_gap_eV": 4.84, "band_gap_with_spin_orbit_eV": 4.82, "magnetic_order": "none"}, "notes_on_the_results": {"on_the_method": {"known_error": "In our tests on crystals other than halides to which it gave 4 to 6 eV, HSE06 missed 14 measured band gaps by 0.4 eV on average, nearly always too narrow, and 28 edges of absorption by as much, either way."}}, "run_times": {"this_property": ["HSE06 single point with band energies, 2 runs (6 atoms): 26 s (32 k-points, bands at 1 k-point) and 3.6 min (75 k-points, bands at 8 k-points) on 16 vCPUs (AMD EPYC).", "HSE06+SOC single point with band energies (6 atoms, 32 k-points, bands at 1 k-point): 2.2 min on 32 vCPUs (AMD EPYC).", "Together these used 2.2 vCPU-hours."]}}